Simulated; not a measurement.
{"formula": "C15H11BrO", "space_group": "P-1", "property": "relaxed structure and formation energy", "method": {"name": "r²SCAN+rVV10", "program": "dft", "known_error": "On molecular and organic crystals with hydrogen in our tests, none with a Hubbard U, it put 14 formation energies 0.1 eV per atom below their measured enthalpies, and made volumes 5% too small, on average. Its competing phases and elements may have used any of our builds. Put on one zero, their energies agreed within 0.13 meV per atom in nine of ten, but about one magnetic run in fifty ended in another state."}, "notes": ["The hull is built from a list of measured and predicted phases of these elements, in the same method. Most of those were relaxed by a learned potential and then loosely by DFT, which in a few left the potential's cell as it was.", "The formation energy leaves out zero-point energy, which matters with so much hydrogen.", "The cohesive energy is relative to free atoms, and not to free molecules.", "An organic compound can lie far above the hull and still keep, since its bonds change only over high barriers.", "The groups are judged by their atoms' distances, and leave out bonds to metals.", "A label such as C1 counts that element's sites, in the structure's order.", "The formation energy is relative to graphite, H₂ molecules, O₂ molecules and solid Br₂.", "Our list of phases has no other structure of this formula, so none was compared.", "In a crystal of molecules, the gap in r²SCAN+rVV10 was typically 35 to 45% narrower than by G₀W₀ in our tests."], "structure": {"cell": {"a": 5.8, "b": 7.485, "c": 13.227, "alpha": 80.92, "beta": 89, "gamma": 86.49}, "sites": [["C", "2i", 0.0064, 0.1553, 0.1727], ["C", "2i", 0.014, 0.7859, 0.5509], ["C", "2i", 0.0745, 0.1661, 0.3496], ["C", "2i", 0.0742, 0.8022, 0.7344], ["C", "2i", 0.0968, 0.2779, 0.6168], ["C", "2i", 0.1572, 0.2585, 0.5201], ["C", "2i", 0.1731, 0.3084, 0.7956], ["C", "2i", 0.2282, 0.0799, 0.161], ["C", "2i", 0.245, 0.331, 0.6926], ["C", "2i", 0.2985, 0.0909, 0.339], ["C", "2i", 0.3105, 0.3575, 0.8703], ["C", "2i", 0.3727, 0.0466, 0.2453], ["C", "2i", 0.4061, 0.5442, 0.2587], ["C", "2i", 0.459, 0.4046, 0.6667], ["C", "2i", 0.4798, 0.5668, 0.1569], ["H", "2i", 0.0087, 0.2505, 0.8165], ["H", "2i", 0.0794, 0.7503, 0.3591], ["H", "2i", 0.2469, 0.7428, 0.7254], ["H", "2i", 0.2431, 0.4847, 0.2794], ["H", "2i", 0.2512, 0.34, 0.9493], ["H", "2i", 0.2871, 0.048, 0.0874], ["H", "2i", 0.3331, 0.275, 0.4927], ["H", "2i", 0.3747, 0.5224, 0.0996], ["H", "2i", 0.4147, 0.0652, 0.4036], ["H", "2i", 0.4551, 0.0138, 0.7631], ["H", "2i", 0.4809, 0.5779, 0.412], ["O", "2i", 0.2226, 0.7815, 0.5321], ["Br", "2i", 0.1888, 0.7998, 0.9441]], "relaxed_in": "r²SCAN+rVV10", "before_relaxation": {"source": "a measured one from the Crystallography Open Database", "space_group": "P-1", "cell": {"a": 5.825, "b": 7.633, "c": 13.337, "alpha": 83.05, "beta": 89.92, "gamma": 87.38}, "sites": [["C", "2i", 0.007, 0.1517, 0.1789], ["C", "2i", 0.0163, 0.7781, 0.5473], ["C", "2i", 0.0722, 0.1707, 0.3545], ["C", "2i", 0.0729, 0.8005, 0.73], ["C", "2i", 0.0958, 0.2825, 0.6219], ["C", "2i", 0.1547, 0.268, 0.526], ["C", "2i", 0.1788, 0.3049, 0.8014], ["C", "2i", 0.2258, 0.0744, 0.1697], ["C", "2i", 0.2459, 0.3342, 0.7001], ["C", "2i", 0.2924, 0.094, 0.346], ["C", "2i", 0.3181, 0.3517, 0.8774], ["C", "2i", 0.3671, 0.0446, 0.254], ["C", "2i", 0.407, 0.5399, 0.2468], ["C", "2i", 0.4563, 0.4121, 0.6769], ["C", "2i", 0.4755, 0.5696, 0.1466], ["H", "2i", 0.0398, 0.2538, 0.8179], ["H", "2i", 0.0542, 0.7425, 0.3596], ["H", "2i", 0.2204, 0.7502, 0.725], ["H", "2i", 0.2686, 0.4874, 0.2629], ["H", "2i", 0.2729, 0.3302, 0.9445], ["H", "2i", 0.2764, 0.0432, 0.1079], ["H", "2i", 0.3049, 0.2872, 0.5052], ["H", "2i", 0.3833, 0.5369, 0.0957], ["H", "2i", 0.3893, 0.0758, 0.402], ["H", "2i", 0.4872, 0.0087, 0.7509], ["H", "2i", 0.4959, 0.5685, 0.3899], ["O", "2i", 0.2233, 0.7732, 0.5302], ["Br", "2i", 0.1848, 0.8083, 0.9373]]}}, "values": {"formation_energy_eV_per_atom": -0.031, "energy_above_hull_meV_per_atom": 209, "cohesive_energy_eV_per_atom": 5.23, "band_gap_eV": 2.3, "gap_is_direct": true, "least_direct_gap_eV": 2.3, "density_g_per_cm3": 1.68, "volume_Å3_per_atom": 10.11, "magnetic_order": "none", "covalent_groups_of_non_metals_per_formula_unit": {"C15H11BrO": 1}, "dimensions_of_bonding": 0, "is_polar": false, "nearest_neighbours_Å": {"C–H": 1.08, "C–O": 1.23, "C–C": 1.35, "C–Br": 1.91}, "neighbours": {"C1": "2 C at 1.38 and 1.39 Å (122° apart) and 1 Br at 1.91 Å", "C2": "1 O at 1.23 Å and 2 C at 1.47 and 1.49 Å", "C3 and C9": "3 C at 1.40 to 1.49 Å", "C4, C5, C6, C7, C8, C10, C11, C12, C13, C14 and C15": "1 H at 1.08 to 1.09 Å and 2 C at 1.35 to 1.47 Å (C–C–C 119 to 126°)", "H1, H2, H3, H4, H5, H6, H7, H8, H9, H10 and H11": "1 C at 1.08 to 1.09 Å", "O": "1 C at 1.23 Å", "Br": "1 C at 1.91 Å"}, "lowest_mixture_of_other_formulas": [{"formula": "C", "share_of_atoms": 0.464}, {"formula": "CH4", "space_group": "I-43m", "share_of_atoms": 0.357, "formation_energy_eV_per_atom": -0.258, "structure_is_from": "the Materials Project"}, {"formula": "(H3O)Br", "space_group": "R3m", "share_of_atoms": 0.179, "formation_energy_eV_per_atom": -0.827, "structure_is_from": "the Materials Project"}], "energy_above_that_mixture_meV_per_atom": 209}, "measured": ["Measured at an unlisted temperature: a = 5.825 Å, b = 7.633 Å, c = 13.337 Å, α = 83.05°, β = 89.92° and γ = 87.38° (Acta Crystallographica E, 2007; COD 2213569). The relaxed volume is 3.8% smaller. In the measured cell, the relaxed fractional coordinates put every atom but H within 0.17 Å of its measured place, and every H within 0.33 Å. A measured place of H is often rough, above all where it was found with X-rays, which hardly see H and put it too near the atom that it is bonded to."], "notes_on_the_results": {"notes": ["DFT reaches this structure both by itself and after a learned potential has taken the relaxation's first steps. No distortion of lower symmetry was looked for, except any that an order of spins or orbitals brings, so the crystal may be unstable against one.", "The strongest bonds, judged by their lengths, form separate C₁₅H₁₁OBr groups, and the shortest contact between those is H–H at 2.44 Å. Between atoms other than H it is C–O at 3.21 Å.", "No moments survive from a start with parallel spins.", "The band gap is direct, at the zone-boundary point k = (0.5, 0.5, 0.5). The conduction bands are as low at a point near k = (0.3, 0.41, 0.62), to within 0.01 eV. Here k is in the reciprocal axes of the conventional cell."]}, "run_times": {"relaxation_and_ground_state": ["The learned potential PET-MAD, first guess at the structure, which DFT may not use (56 atoms): 48 s on 4 vCPUs (AMD EPYC).", "r²SCAN+rVV10 single point, 2 runs (56 atoms, 18 k-points, spin-polarised): 12 to 13 s each on 16 vCPUs (AMD EPYC).", "r²SCAN+rVV10 relaxation, 4 runs (56 atoms): from 14 s (18 k-points, 2 steps) to 35 s (18 k-points, 12 steps) on 16 vCPUs (AMD EPYC), summing to 91 s.", "r²SCAN+rVV10 single point with band energies, 3 runs (56 atoms, 18 k-points): from 9 s (bands at 15 k-points) to 23 s (bands at 105 k-points) on 16 vCPUs (AMD EPYC), summing to 47 s.", "Together these used 47 vCPU-minutes."]}}